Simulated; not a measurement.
{"formula": "RbKCoO3", "space_group": "P2_1/m", "property": "magnetic ordering temperature, exchange couplings and magnons", "method": {"name": "r²SCAN linear response, with a classical Monte Carlo", "program": "The DFT code and UppASD 6.0.2"}, "notes": ["The spins are turned slightly, with all the electrons free to relax, and the energy is mapped on E = −Σ J e·e over pairs of unit vectors, so a positive J favours parallel spins.", "The magnons are from linear spin-wave theory without anisotropy.", "The response leaves out the U with which the crystal was relaxed.", "The Curie–Weiss temperature is much rougher than an ordering temperature, and can have the wrong sign where couplings compete.", "A coupling's neighbours are the number of such pairs that an atom of its first site has, on average.", "With the same couplings, quantum spins S would have mean-field and Curie–Weiss temperatures (S + 1)/S times as large as these classical ones.", "An element's sites are numbered as they come in the structure.", "The remaining notes are on the crystal's structure and ground state.", "In our tests on oxides, the gap in r²SCAN with a U missed measured ones by 0.5 eV on average, and was about as often too wide as too narrow.", "r²SCAN+U can choose the wrong magnetic order, or give one to a crystal that really has none."], "values": {"neel_temperature_K": 34, "mean_field_temperature_K": 72, "curie_weiss_temperature_K": -78, "model_keeps_the_order": true, "magnon_bandwidth_meV": 13, "fastest_magnon_speed_km_per_s": 5.3, "slowest_magnon_speed_km_per_s": 1.5, "mean_spins_with_what_they_induce_μB": {"Co": 2.92}, "chief_couplings": [{"pair": "Co–Co", "distance_Å": 2.87, "neighbours": 2, "spins": "opposed", "J_meV": -7.79}, {"pair": "Co–Co", "distance_Å": 5.34, "neighbours": 2, "spins": "parallel", "J_meV": -0.39}, {"pair": "Co–Co", "distance_Å": 6.18, "neighbours": 2, "spins": "opposed", "J_meV": -0.28}, {"pair": "Co–Co", "distance_Å": 6.18, "neighbours": 2, "spins": "opposed", "J_meV": -0.06}, {"pair": "Co–Co", "distance_Å": 6.61, "neighbours": 2, "spins": "opposed", "J_meV": -1.32}]}, "structure": {"cell": {"a": 6.035, "b": 5.337, "c": 6.212, "beta": 109.13}, "sites": [["Rb", "2e", 0.1857, 0.25, 0.0046], ["K", "2e", 0.5123, 0.25, 0.6858], ["Co", "2e", 0.9295, 0.25, 0.4219], ["O", "2e", 0.6967, 0.25, 0.1562], ["O", "4f", 0.1393, 0.0004, 0.3978]], "relaxed_in": "r²SCAN+U (U = 2.3 eV on Co)", "starting_structure": "a calculated one from the Alexandria database"}, "ground_state": {"method": "r²SCAN+U", "program": "dft", "energy_above_hull_meV_per_atom": 39, "magnetic_order": "antiferromagnetic"}, "notes_on_the_results": {"notes": ["In this calculation it is an insulator. The moment on O1 (0.57 μB) counts as induced, and not as a spin. Induced moments are by Hirshfeld's partitioning.", "All of one atom's couplings add up to: Co +18.6 meV. In such a sum each counts as positive where it favours this order. The model fades them out between 7 and 14 Å, and each sum is of the faded ones, though the chief couplings are given whole. In the model, parallel spins lie 19 meV per spin above this order, with the structure held.", "In the model this order is stable against every small turn, so no spiral, canting or other order lies lower.", "The response is on a k-mesh of 144 points, with a smearing of 0.05 eV."]}, "run_times": {"this_property": ["r²SCAN single point (12 atoms, 90 k-points, spin-polarised, light settings): 46 s on 4 vCPUs (Intel Xeon).", "r²SCAN single point with exchange couplings (12 atoms, 144 k-points, spin-polarised): 3.0 min on 16 vCPUs (Intel Xeon).", "UppASD, classical Heisenberg Monte Carlo temperature scan with the model's ground state and spin waves (2 spins and 124 couplings per cell, supercells of some thousands of spins): 86 s on 2 vCPUs (Intel Xeon).", "Together these used 54 vCPU-minutes."]}}